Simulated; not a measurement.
{"formula": "Ca3Co4P4", "space_group": "I-43m", "property": "surface energy and work function", "of": {"face": "(1 0 0)", "terminations": ["3 Ca, with 2 Co at 0.94 Å beneath it as cut", "2 Co, with 2 P at 0.35 Å beneath it as cut"]}, "method": {"name": "r²SCAN on a slab", "program": "dft"}, "notes": ["The cut breaks 24.7 Ca–P (2.85 to 3.36 Å), 8.2 Co–Co (2.65 Å) and 8.2 Co–P (2.28 Å) bonds per nm², for the two new faces together.", "The slab's two sides differ, so its energy and stress are their means, and any pair of numbers is in the order of the terminations.", "The slab is bare and stoichiometric. A learned potential (PET-OMat) chose its cut and starting positions, from which r²SCAN relaxed it, with its middle held.", "The remaining notes are on the crystal's structure and ground state.", "r²SCAN puts the magnetic metals Cr, Fe and Co too low in energy beside many of their compounds, so one that has been made can seem unstable, most of all where that element is among its competing phases.", "r²SCAN can give a metal moments that are too large, or that the real one lacks, and can choose the wrong order."], "caution": "Some of these results are doubtful; see the notes after them.", "structure": {"cell": {"a": 6.967}, "sites": [["Ca", "6b", 0, 0.5, 0.5], ["Co", "8c", 0.1343, 0.1343, 0.1343], ["P", "8c", 0.315, 0.315, 0.315]], "relaxed_in": "r²SCAN", "starting_structure": "a calculated one from the Alexandria database", "slab": {"atoms": 33, "thickness_A": 10.5, "surface_cell": {"a": 6.97, "b": 6.97, "gamma": 90.0}}}, "values": {"mean_surface_energy_J_per_m2": null, "work_function_eV": null}, "ground_state": {"method": "r²SCAN", "program": "dft", "energy_above_hull_meV_per_atom": 42, "magnetic_order": "ferromagnetic", "kind_of_order_is_decided_in_this_method": false}, "notes_on_the_results": {"notes": ["Those differ slightly, which adds to the error of any difference between the runs, and can by itself fail a check.", "The slab, or the cell that it's set against, may not have kept the crystal's state of spins and orbitals. So its figures are unreliable, and none is given as a value.", "The remaining notes are on the crystal's structure and ground state.", "The magnetic order is undecided, since the lowest states are too close to rank with confidence."], "on_the_method": {"known_error": "None applies, since it gives no value."}}, "run_times": {"this_property": ["The learned potential PET-OMat, first guess at the structure, which DFT may not use (11 atoms): 8 s on 4 vCPUs (Intel Xeon).", "The learned potential PET-OMat, screening and relaxations of candidate slabs, 3 runs (at most 96 atoms): from 1.8 min to 2.8 min (both of those: 1 face) on 16 vCPUs, summing to 7.0 min.", "r²SCAN relaxation in a fixed cell, 5 runs (spin-polarised, cell with vacuum): from 2.2 min (33 atoms, 36 k-points, 6 steps) to 10 min (66 atoms, 24 k-points, 5 steps) on 16 vCPUs, summing to 33 min.", "r²SCAN single point, 11 runs (spin-polarised): from 70 s (11 atoms, 1,216 k-points) to 8.1 min (66 atoms, 36 k-points, cell with vacuum) on 16 vCPUs, summing to 37 min.", "r²SCAN relaxation in a fixed cell (33 atoms, 36 k-points, spin-polarised, cell with vacuum, 5 steps): 18 min on 16 vCPUs (AMD EPYC).", "Together these used 25 vCPU-hours.", "These runs were for 6 cuts of its faces together."]}}